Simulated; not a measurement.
{"title": "A matched pair for the selective deposition of HfO₂: Hf(NMe₂)₄, with BuPO₃H₂ as the inhibitor, on oxidised Ru and on HfO₂", "precursor": "Hf(NMe₂)₄ [tetrakis(dimethylamido)hafnium]", "inhibitor": "BuPO₃H₂ [butylphosphonic acid]", "co-reactant": "H₂O [water]", "series": ["Selective deposition: Hf(NMe₂)₄ [tetrakis(dimethylamido)hafnium], after BuPO₃H₂ [butylphosphonic acid], on two surfaces. The first is each member in turn, and the second is amorphous HfO₂ with 6.7 OH per nm²", "Selective deposition: Hf(NMe₂)₄ [tetrakis(dimethylamido)hafnium], after each inhibitor, on two surfaces. The first is a disordered RuO₂ layer on Ru(0001), with 3.8 OH per nm² (a model of ruthenium's native oxide), and the second is amorphous HfO₂ with 6.7 OH per nm²"], "method": "Plane-wave PAW DFT, on periodic slabs. Learned potentials quenched any glass and proposed the poses and paths, and r²SCAN+rVV10 refined the lowest, so it gives the structures, bond lengths and charges. The other functionals' energies are single points on those structures, with hybrids only where the slab has a gap. A lower pose or path may exist, and only a few sorts of first reaction were searched. On a layer those were up to three sorts at what is left of the surface, and one attack on the inhibitor.", "known_errors": "Such calculations failed our test of whether they predict a measured selectivity. A kinetic rule, which we fixed beforehand, turned their energies into a call of growth on one surface, on the other, or with no selectivity. It was right for 22 of 50 published cases (44%), where always saying “no selectivity” is right for 25. Of the 25 selective cases it got 6 and had 3 backwards, and it called 9 of the other 25 selective. Where all the functionals agreed it was right for 19 of 38. On 24 further cases it got 11, as does that same guess. This tests the slabs, the energies and that rule together, and says nothing of any one energy's accuracy. The simpler comparisons of rates that are given here weren't tested themselves, and neither they nor the methods' agreement should be read as a forecast of whether or where a film grows. Each surface is one small, ideal patch, which is taken to stay as it is. A rate is that of the most reactive site that was found, however scarce, so a face with few such sites can seem as reactive as one with many. Steps, grain boundaries, dirt, later reactions, the precursor's decomposition in the gas and the growth of nuclei are left out, so a ratio of first steps' rates isn't a film's selectivity. This method's transition states missed our check against measurements: r²SCAN+rVV10 put 18 of 19, mostly of small molecules on silicon and metals, lower against the gas than experiments do, and was off by 0.38 eV on average (76% of their mean size, or 3.7 decades in a rate at 250 °C), and rev-vdW-DF2 by 0.30 eV (59%). A second check judged r²SCAN+rVV10's mean errors by pass marks that we fixed beforehand. Its measurements are mostly of small molecules, and its desorptions mostly of weakly bound ones, near 200 K. The 55 free-energy barriers to desorption from metals were 22% off, mostly too high, which passes, but is no better than guessing one value for all (rev-vdW-DF2 was 30% off, mostly too low, and misses). Without Au and Ag r²SCAN+rVV10's error is 32%, which would miss. The 31 on bare oxides and graphite were 18% off, which passes (rev-vdW-DF2 was 29% off, and misses). The 20 prefactors of desorption were 1.5 decades off, mostly too high, which only just passes, but is no better than guessing one value for all. The 16 free-energy barriers to a first reaction on metals were 26% off, mostly too low, which misses (rev-vdW-DF2 was 26% off, mostly too low, and misses). The 14 free-energy barriers to a layer's decomposition on metals were 51% off, mostly too high, which misses, and is no better than guessing one value for all (rev-vdW-DF2 was 50% off, and misses). The worst was four times too high, in a perfect layer that left its fragments no free site, and 3 more layers gave no value. The 10 chances that a precursor reacts at a collision were 4.2 decades off, too high in 8, which misses, and is no better than guessing one value for all (rev-vdW-DF2 was 4.0 decades off, too high in 8, and misses). About half of those references are our estimates from the dose that saturates a face, whereas the calculation is for its best site. The 12 chances that H₂ or CH₄ reacts at a collision with a metal were 1.6 decades off, too high in 12, which passes (rev-vdW-DF2 was 1.0 decades off, too high in 10, and passes). The 43 full layers' densities were 27% off, which misses. On metals the outcome was right for 42 of 43 molecules that react on heating, and 18 of 27 that leave whole, which misses. Another 5 of its slowest cases hadn't ended. No rate was checked for a precursor of Mo, Ru or Hf, on a native oxide, or for any precursor on a layer.", "definitions": "Energies are electronic ones, in eV, with no zero-point term. A binding energy, a top and a reaction energy count from the surface and the molecule apart, and are negative where they lie lower. A reaction's top is its highest saddle, or what stands in for one, and its products may lie higher still. Its barrier is that top above the whole molecule's bound state, as it's given. No barrier was searched between that state and the gas or a path's start, so the desorption barrier is taken as the binding's size. A reaction's values are those of the site where its path was followed, and its product may lie lower at another. A table of the fastest reaction's rates takes each method's own fastest at each temperature. But on a layer each reaction's way in from the gas was followed too, and gives the top where it's the harder step. A layer's loss counts from the intact layer, with any co-reactant apart. It's that of one of the better-held molecules, so a weaker one may go sooner, and the last ones later. A method that has no value for it is given r²SCAN+rVV10's in the fates. Those and the uptakes are a freshly dosed layer's, before any co-reactant. A star marks what is bound to the surface, and ·H a molecule or ligand that has taken up a hydrogen.", "rates": {"about": "Rates are by transition-state theory, from each named method's energies on r²SCAN+rVV10's structures, with a value for each temperature. The spread is the range of the methods' logarithms. rev-vdW-DF2 and optB88-vdW are close kin, so their agreement shows little. Gases are ideal, with their translation, rigid rotation, symmetry number and spin. Calculated vibrations are r²SCAN+rVV10's harmonic ones, of the whole molecule and of the surface's light atoms that it engages. A small imaginary one counts as real, and any under 50 cm⁻¹ is raised to that. Estimated vibrations come from a rule of ours, which turns a gas's rigid motions into soft vibrations and is fitted to calculated ones, so their prefactors are only typical ones. On 919 calculated states, most of them outside that fit, it misses the free energy's thermal part by 12% on average (about 13-fold in a rate at 280 °C), and by far more with bulky ligands, so it's shifted to match a like calculated state where there is one. For a bulky precursor that is bonded or reacting on an insulator's layer, that shift instead comes from fits of ours to how tightly its structure is held, made on about 4,000 calculated states. With each face left out in turn, they miss those states' thermal part by 5% on average (about threefold in a rate at 250 °C). They're less sure in the most crowded states, and at a top that is no saddle. On a conductor's layer the same fits are used, and are less sure, since they were made on insulators. They're corrected there by half of their mean miss on the clean face, for that precursor or else for others. Every site is taken to cover 0.2 nm², to match the calculated one, to ignore its neighbours and to trap each molecule that strikes it while it's empty. Desorption follows from that by detailed balance. “At once” marks a constant over kT/h, about 10¹³ s⁻¹, where this theory fails and no spread is given. A reaction's rate is how fast an unreacted site is converted for good, if that were its only reaction. A product can fall back until its by-product leaves, or until a further step uses it up, which is assumed to take a second. Only the time that a site spends unreacted is counted, so a rate can exceed that step's. A reaction with no barrier, whose product lies below the bound molecule, is taken straight from the gas, with no wait as that molecule, so its rate is an upper limit. A layer's group that leaves as a molecule counts as lost only once it's in the gas. The rate includes the wait for a molecule, so it can't exceed the collisions, and methods that all reach that limit may still differ on the barrier. Tunnelling, other conformers and a weakly bound molecule's free gliding are left out, so the spread isn't the whole error. These are single steps on an ideal face, and not rates of growth.", "celsius": [150, 250, 350], "pressures_Pa": {"precursor": 10, "inhibitor": 100, "co-reactant": 100}}, "surfaces": {"oxidised Ru": {"is": "a disordered RuO₂ layer on Ru(0001), with 3.8 OH per nm² (a model of ruthenium's native oxide)", "note": "This is one patch of 1.6 nm², whose sites differ from each other and from other patches', and it has many forms of much the same energy. Its thickness and oxygen content were set, and not calculated. In r²SCAN+rVV10 some of its Ru have weak moments, which weren't checked against a measurement.", "work_function_eV": {"r²SCAN+rVV10": 5.54}}, "HfO₂": {"is": "amorphous HfO₂ with 6.7 OH per nm²", "note": "This is one patch of 1.2 nm² of one glass, whose sites differ from each other and from other patches'.", "slab's_band_edges_from_the_vacuum_eV": {"r²SCAN+rVV10": {"highest_filled": -5.69, "lowest_empty": -1.4}, "HSE06-D3(BJ)": {"highest_filled": -6.39, "lowest_empty": -1.07}}}}, "precursor_on_the_clean_surfaces": {"oxidised Ru": {"cell": "1.57 nm², 132 atoms before the gas, 1×1 k-points and 540 eV", "doubts": ["Some of these results are doubtful; see the notes after them."], "whole_molecule": {"held_by": "1 bond between its Hf and the face's O, 2 bonds between its N and the face's Ru and 1 hydrogen bond between its N and the face's H", "shortest_distances_Å": {"its Hf to the face's O": 2.12, "its N to the face's Ru": 2.06, "its N to the face's H": 2.29}, "its_most_stretched_bond": "Hf–N, by 11%", "bader_charge_of_the_bound_molecule_e": 0.63, "binding_energy_eV": {"r²SCAN+rVV10": -3.82, "rev-vdW-DF2": -3.02, "optB88-vdW": -3.39, "spread": "0.80 eV (21%)"}, "vibrations": "calculated", "desorption": {"log10_rate_constant_per_second": {"r²SCAN+rVV10": [-20.9, -12.5, -6.9], "rev-vdW-DF2": [-11.3, -4.8, -0.4], "optB88-vdW": [-15.7, -8.4, -3.4], "spread": [9.6, 7.7, 6.5]}}}, "fastest_reaction_by_r²SCAN+rVV10_at_250_C": {"equation": "O–H* + Hf(NMe₂)₄ → O–Hf(NMe₂)₃* + HNMe₂", "sort": "exchange of its NMe₂ with the face's O–H", "lengths_at_its_top_Å": {"O–H, parting": 2.15, "H–N, forming": 1.02, "Hf–O, forming": 2.83}, "vibrations": "calculated"}, "other_reactions": [{"equation": "Hf(NMe₂)₄ → C₈H₂₃HfN₄* + H*, by C–H scission (one of its paths)", "doubts": ["Some of these results are doubtful; see the notes after them."], "r²SCAN+rVV10": {"reaction_energy_eV": -3.46}, "notes_on_the_results": {"doubts": ["At 250 °C its product mostly falls back.", "Its reaction energy is that of a lower form of the product, to which no way was calculated."]}}, {"equation": "Hf(NMe₂)₄ → C₈H₂₃HfN₄* + H*, by C–H scission (one of its paths)", "r²SCAN+rVV10": {"reaction_energy_eV": -4.07}}], "notes_on_the_results": {"doubts": ["The face has rearranged under the bound molecule, in that 1 of its Ru–O bonds parted. The binding includes that, and no barrier to it was searched for.", "In r²SCAN+rVV10 the sizes of the face's moments grow by 3 μB in all under the bound molecule, and the binding includes that change.", "The single point of the bound molecule has a force of 0.17 eV/Å, where the run that made its structure had 0.02."]}}, "HfO₂": {"cell": "1.19 nm², 105 atoms before the gas, 1×1 k-points and 540 eV", "doubts": ["Some of these results are doubtful; see the notes after them."], "whole_molecule": {"held_by": "1 bond between its Hf and the face's O, 1 bond between its N and the face's Hf and 1 hydrogen bond between its N and the face's H", "shortest_distances_Å": {"its Hf to the face's O": 2.13, "its N to the face's Hf": 2.33, "its N to the face's H": 1.88}, "its_most_stretched_bond": "Hf–N, by 11%", "bader_charge_of_the_bound_molecule_e": 0.07, "binding_energy_eV": {"r²SCAN+rVV10": -2.19, "rev-vdW-DF2": -1.83, "optB88-vdW": -2.14, "HSE06-D3(BJ)": -2.18, "ωB97M-V": -2.24, "spread": "0.41 eV (19%)"}, "vibrations": "calculated", "desorption": {"log10_rate_constant_per_second": {"r²SCAN+rVV10": [-2.5, 2.2, 5.5], "rev-vdW-DF2": [1.7, 5.7, 8.3], "optB88-vdW": [-1.9, 2.7, 5.9], "HSE06-D3(BJ)": [-2.4, 2.3, 5.5], "ωB97M-V": [-3.2, 1.7, 5.0], "spread": [4.9, 4.0, 3.3]}}}, "fastest_reaction_by_r²SCAN+rVV10_at_250_C": {"equation": "O–H* + Hf(NMe₂)₄ → O–Hf(NMe₂)₃* + HNMe₂", "doubts": ["Some of these results are doubtful; see the notes after them."], "sort": "exchange of its NMe₂ with the face's O–H", "lengths_at_its_top_Å": {"O–H, parting": 1.1, "H–N, forming": 1.5, "Hf–O, forming": 2.56}, "vibrations": "calculated and estimated", "notes_on_the_results": {"doubts": ["Another proposed path, which might be lower, came to nothing in DFT."]}}, "other_reactions": [{"equation": "Hf(NMe₂)₄ → HfC₈H₂₄N₄(H)*, with what it took from the face in brackets", "no_result": "DFT followed it, but its top, its product or its rate was unsound, so its values are left out. As calculated it wasn't clearly faster than those that are given, though it might be."}, {"equation": "Hf(NMe₂)₄ → Hf(NMe₂)₃* + NMe₂*", "no_result": "DFT followed it, but its top, its product or its rate was unsound, so its values are left out. As calculated it wasn't clearly faster than those that are given, though it might be."}], "notes_on_the_results": {"doubts": ["The face has rearranged under the bound molecule, in that 1 of its Hf–O bonds parted. The binding includes that, and no barrier to it was searched for."]}}}, "inhibitor_on_the_clean_surfaces": {"oxidised Ru": {"cell": "1.57 nm², 132 atoms before the gas, 1×1 k-points and 540 eV", "doubts": ["Some of these results are doubtful; see the notes after them."], "whole_molecule": {"held_by": "1 bond between its O and the face's Ru and 2 hydrogen bonds between its H and the face's O", "shortest_distances_Å": {"its O to the face's Ru": 2.06, "its H to the face's O": 1.51}, "its_most_stretched_bond": "O–H, by 6%", "bader_charge_of_the_bound_molecule_e": 0.12, "binding_energy_eV": {"r²SCAN+rVV10": -2.25, "rev-vdW-DF2": -1.76, "optB88-vdW": -2.08, "spread": "0.49 eV (22%)"}, "vibrations": "calculated", "desorption": {"log10_prefactor_per_second_at_250_C": 20.8, "log10_rate_constant_per_second": {"r²SCAN+rVV10": [-0.3, 3.1], "rev-vdW-DF2": [0.6, 4.4, 7.1], "optB88-vdW": [-3.3, 1.3, 4.4]}}}, "fastest_reaction_by_r²SCAN+rVV10_at_250_C": {"equation": "OH* + BuPO₃H₂ → O₂P(OH)Bu* + H₂O (one of its paths)", "sort": "condensation of its O–H with the face's O–H group", "lengths_at_its_top_Å": {"O–H, parting": 0.98, "H–O, forming": 2.27, "Ru–O, forming": 2.45}, "vibrations": "calculated and estimated", "log10_prefactor_per_second_at_250_C": 13.2}, "other_reactions": [{"equation": "BuPO₃H₂ → O₂P(OH)Bu* + H*, by O–H scission", "doubts": ["Some of these results are doubtful; see the notes after them."], "notes_on_the_results": {"doubts": ["At 250 °C its product mostly falls back.", "Another proposed path, which might be lower, came to nothing in DFT."]}}, {"equation": "OH* + BuPO₃H₂ → O₂P(OH)Bu* + H₂O (one of its paths)", "notes_on_the_results": {"doubts": ["No barrier was found."]}}], "notes_on_the_results": {"doubts": ["The search for poses also met a reacted state (BuPO₃H₂ → PC₄H₁₀O₃* + H*) at about -2.7 eV in r²SCAN+rVV10, below the bound molecule and every product on the surface that is given. No path to it is given, so the molecule may be held more firmly than these values and rates suggest."]}}, "HfO₂": {"cell": "1.19 nm², 105 atoms before the gas, 1×1 k-points and 540 eV", "whole_molecule": {"held_by": "1 bond between its O and the face's Hf and 2 hydrogen bonds between its H and the face's O", "shortest_distances_Å": {"its O to the face's Hf": 2.17, "its H to the face's O": 1.44}, "its_most_stretched_bond": "O–H, by 10%", "bader_charge_of_the_bound_molecule_e": -0.06, "binding_energy_eV": {"r²SCAN+rVV10": -2.2, "rev-vdW-DF2": -1.91, "optB88-vdW": -2.15, "HSE06-D3(BJ)": -2.32, "ωB97M-V": -2.15, "spread": "0.41 eV (19%)"}, "vibrations": "calculated", "desorption": {"log10_prefactor_per_second_at_250_C": 20.8, "log10_rate_constant_per_second": {"r²SCAN+rVV10": [-5.4, -0.3, 3.0], "rev-vdW-DF2": [-1.9, 2.5, 5.4], "optB88-vdW": [-4.8, 0.1, 3.4], "HSE06-D3(BJ)": [-6.8, -1.5, 2.1], "ωB97M-V": [-4.7, 0.2, 3.5], "spread": [4.9, 4.0, 3.3]}}}, "fastest_reaction_by_r²SCAN+rVV10_at_250_C": {"equation": "OH* + BuPO₃H₂ → O₂P(OH)Bu* + H₂O", "doubts": ["Some of these results are doubtful; see the notes after them."], "sort": "condensation of its O–H with the face's O–H group", "lengths_at_its_top_Å": {"O–H, parting": 1.61, "H–O, forming": 0.99, "Hf–O, forming": 2.83}, "vibrations": "calculated and estimated", "log10_prefactor_per_second_at_250_C": 12.7, "notes_on_the_results": {"doubts": ["Another proposed path, which might be lower, came to nothing in DFT.", "One of its bonds parts where no saddle was located, so its saddle is that of another stage."]}}, "other_reactions": [{"equation": "BuPO₃H₂ → PC₄H₁₀O₃* + H*", "notes_on_the_results": {"doubts": ["No barrier was found."]}}, {"equation": "BuPO₃H₂ → O₂P(OH)Bu* + H*, by O–H scission", "doubts": ["Some of these results are doubtful; see the notes after them."], "notes_on_the_results": {"doubts": ["At 250 °C its product mostly falls back.", "Another proposed path, which might be lower, came to nothing in DFT."]}}]}}, "inhibitor_layers": {"oxidised Ru": {"form": "a layer of PC₄H₁₀O₃ from BuPO₃H₂, held by O–Ru bonds, in place of some of the face's OH (BuPO₃H₂ + OH* → PC₄H₁₀O₃* + H₂O)", "doubts": ["Some of these results are doubtful; see the notes after them."], "molecules_in_the_cell": 6, "molecules_per_nm2": 3.8, "height_Å": 6.1, "bonds_to_the_face": {"O–Ru": {"for_each_molecule": 2.0, "mean_Å": 2.1}}, "hydrogen_bonds": {"its O–H to the face's O": {"for_each_molecule": 0.2, "mean_Å": 2.11}}, "share_of_the_face_hidden_from_above": 0.95, "widest_opening_from_above_Å": 1.2, "widest_opening_with_one_missing_Å": 2.9, "energy_of_adding_the_first_eV": {"r²SCAN+rVV10": -1.86, "rev-vdW-DF2": -1.62, "optB88-vdW": -1.79, "spread": "0.24 eV (13%)"}, "loss_by_heat": {"equation": "C₄H₁₀O₃P* → C₄H₁₀O₂P* + O*", "doubts": ["An acid's layer on a metal may also decompose by C–H scission, which wasn't searched, and so may go far sooner than this.", "Some of these results are doubtful; see the notes after them."], "reaction_energy_eV": {"r²SCAN+rVV10": 1.98, "rev-vdW-DF2": 1.67, "optB88-vdW": 1.67, "spread": "0.31 eV (16%)"}, "vibrations": "calculated and estimated", "notes_on_the_results": {"doubts": ["By r²SCAN+rVV10 at 250 °C its product mostly falls back, so its rate of crossing is an upper limit on its decomposing by this path.", "In C₄H₁₀O₃P* → C₄H₁₀O₂P* + O* nothing was followed to the gas. Its products lie where the path ended, which may be far above their lowest places. So the molecule may decompose nearly as fast as it crosses that top."]}}, "loss_by_H₂O": {"equation": "C₄H₁₀O₃P* + H₂O → BuPO₃H₂ + OH*", "doubts": ["An estimate of a top's vibrations is raised by 0.13 eV at 500 K, which is the median excess of the calculated ones in like losses.", "Some of these results are doubtful; see the notes after them."], "note": "In r²SCAN+rVV10 its top is crossed far faster than this, and the rate is set by the escape of what leaves.", "reaction_energy_with_the_by_product_adsorbed_eV": {"r²SCAN+rVV10": -0.62, "rev-vdW-DF2": -0.24, "optB88-vdW": -0.31, "spread": "0.38 eV (61%)"}, "reaction_energy_with_the_by_product_in_the_gas_eV": {"r²SCAN+rVV10": 0.94, "rev-vdW-DF2": 0.94, "optB88-vdW": 1.22, "spread": "0.28 eV (30%)"}, "vibrations": "calculated and estimated", "notes_on_the_results": {"doubts": ["This is of H₂O's binding. The face has rearranged under the bound molecule, in that 1 of its Ru–O bonds parted. The binding includes that, and no barrier to it was searched for.", "The layer is crowded, in that its weakest molecule gains 1.0 eV less than a lone one in r²SCAN+rVV10. Any one molecule's loss can relieve that, so a fast loss may only thin the layer."]}}, "notes_on_the_results": {"doubts": ["Its first molecule's energy is -1.86 eV in r²SCAN+rVV10, where the separate calculation of its reactions on the clean face gave -1.04, at another site or in another pose or cell.", "The layer with a hole lies 0.3 eV above the best packing of as many molecules, and one of its face's atoms is 1.4 Å from its place on the clean face. So the hole may be more reactive than a site that was never filled.", "The program warned of the cell with 3 molecules (changed order, unconfirmed state)."]}}, "HfO₂": {"form": "a layer of PC₄H₁₀O₃ from BuPO₃H₂, held by O–Hf bonds, in place of some of the face's OH (BuPO₃H₂ + OH* → PC₄H₁₀O₃* + H₂O)", "doubts": ["Some of these results are doubtful; see the notes after them."], "molecules_in_the_cell": 4, "molecules_per_nm2": 3.3, "height_Å": 5.4, "bonds_to_the_face": {"O–Hf": {"for_each_molecule": 2.0, "mean_Å": 2.19}}, "hydrogen_bonds": {"the face's O–H to its O": {"for_each_molecule": 0.5, "mean_Å": 2.08}, "its O–H to the face's O": {"for_each_molecule": 0.5, "mean_Å": 1.73}}, "share_of_the_face_hidden_from_above": 0.93, "widest_opening_from_above_Å": 1.6, "widest_opening_with_one_missing_Å": 3.3, "face's_protons_left_in_the_cell": {"O–H": 4}, "energy_of_adding_the_first_eV": {"r²SCAN+rVV10": -2.15, "rev-vdW-DF2": -1.81, "optB88-vdW": -2.03, "HSE06-D3(BJ)": -2.25, "ωB97M-V": -2.28, "spread": "0.47 eV (22%)"}, "loss_by_heat": {"equation": "C₄H₁₀O₃P* + H* → BuPO₃H₂", "doubts": ["Some of these results are doubtful; see the notes after them."], "note": "In r²SCAN+rVV10 its top is crossed far faster than this, and the rate is set by the escape of what leaves.", "reaction_energy_with_the_by_product_in_the_gas_eV": {"r²SCAN+rVV10": 4.0, "rev-vdW-DF2": 3.52, "optB88-vdW": 3.91, "HSE06-D3(BJ)": 4.0, "ωB97M-V": 4.18, "spread": "0.66 eV (16%)"}, "vibrations": "calculated and estimated", "notes_on_the_results": {"doubts": ["Its top has no imaginary vibration among the atoms that were moved, so it's very flat, or needs more of the face to move.", "The layer is crowded, in that its weakest molecule gains up to 0.8 eV less than a lone one in r²SCAN+rVV10. Any one molecule's loss can relieve that, so a fast loss may only thin the layer."]}}, "loss_by_H₂O": {"equation": "C₄H₁₀O₃P* + H₂O → BuPO₃H₂ + OH*", "doubts": ["Some of these results are doubtful; see the notes after them."], "note": "In r²SCAN+rVV10 its top is crossed far faster than this, and the rate is set by the escape of what leaves.", "reaction_energy_with_the_by_product_adsorbed_eV": {"rev-vdW-DF2": 0.0, "optB88-vdW": -0.08, "HSE06-D3(BJ)": 0.04, "ωB97M-V": -0.06}, "reaction_energy_with_the_by_product_in_the_gas_eV": {"r²SCAN+rVV10": 2.16, "rev-vdW-DF2": 1.96, "optB88-vdW": 2.25, "HSE06-D3(BJ)": 2.34, "ωB97M-V": 2.32, "spread": "0.38 eV (18%)"}, "vibrations": "calculated", "notes_on_the_results": {"doubts": ["Its saddle is very loose, or another motion's.", "This is of H₂O's binding. The face has rearranged under the bound molecule, in that 1 of its Hf–O bonds parted. The binding includes that, and no barrier to it was searched for.", "The layer is crowded, in that its weakest molecule gains up to 0.8 eV less than a lone one in r²SCAN+rVV10. Any one molecule's loss can relieve that, so a fast loss may only thin the layer."]}}, "notes_on_the_results": {"doubts": ["A proton moved as the first molecule relaxed, so that its energy is that of PC₄H₉O₃, and not quite its equation's.", "Its first molecule's energy is -2.15 eV in r²SCAN+rVV10, where the separate calculation of its reactions on the clean face gave -1.65, at another site or in another pose or cell."]}}}, "precursor_on_a_full_layer": {"oxidised Ru": {"cell": "1.57 nm², with 228 atoms in the slab and its layer, 1×1 k-points and a cutoff of 540 eV", "doubts": ["Some of these results are doubtful; see the notes after them."], "not_searched": ["The layer leaves no site for exchange of its NMe₂ with the face's O–H."], "whole_molecule": {"held_by": "no bond or hydrogen bond, going by distances", "shortest_distances_Å": {"its H to an inhibitor's O": 2.52}, "height_of_its_Hf_above_the_undisturbed_layer's_highest_heavy_atom_Å": 1.5, "bader_charge_of_the_bound_molecule_e": 0.22, "binding_energy_eV": {"r²SCAN+rVV10": -1.03, "rev-vdW-DF2": -0.91, "optB88-vdW": -1.33, "spread": "0.42 eV (41%)"}, "vibrations": "estimated", "desorption": {"log10_prefactor_per_second_at_250_C": 19.1, "log10_rate_constant_per_second": {"r²SCAN+rVV10": [8.1, 10.3, 11.7], "rev-vdW-DF2": [9.5, 11.4, 12.6], "optB88-vdW": [4.6, 7.4, 9.2], "spread": [4.9, 4.0, 3.4]}}}, "other_reactions": [{"equation": "Hf(NMe₂)₄ → C₈H₂₃HfN₄* + H*, by C–H scission", "doubts": ["Its way in between the inhibitors wasn't followed all the way from the gas, and may have a higher point.", "Some of these results are doubtful; see the notes after them."], "r²SCAN+rVV10": {"reaction_energy_eV": -2.46}, "notes_on_the_results": {"doubts": ["The search took the layer to a lower form. Relaxed alone in r²SCAN+rVV10, it lies 0.26 eV lower for the reaction's top and 0.20 eV lower for the products on the surface, and those energies count from it. No barrier to the layer's change was calculated.", "Other bonds changed too, or an inhibitor was pushed up, and the energies include that."]}}], "notes_on_the_results": {"doubts": ["The whole precursor also has a lower state between the inhibitors. In r²SCAN+rVV10 it lies at -1.26 eV from the gas, and a held structure on that way in at -0.99. The rates don't wait in it, and so may be too high where it's cool.", "The search met a form of the layer that lies 0.16 eV below the one that it was given, and its energies count from that."]}}, "HfO₂": {"cell": "1.19 nm², with 169 atoms in the slab and its layer, 1×1 k-points and a cutoff of 540 eV", "not_searched": ["The clean face's reaction Hf(NMe₂)₄ → Hf(NMe₂)₃* + NMe₂* wasn't searched here."], "whole_molecule": {"held_by": "no bond or hydrogen bond, going by distances", "shortest_distances_Å": {"its Hf to an inhibitor's H": 3.25}, "height_of_its_Hf_above_the_undisturbed_layer's_highest_heavy_atom_Å": 2.3, "bader_charge_of_the_bound_molecule_e": 0.03, "binding_energy_eV": {"r²SCAN+rVV10": -0.78, "rev-vdW-DF2": -0.69, "optB88-vdW": -1.05, "HSE06-D3(BJ)": -0.8, "ωB97M-V": -0.87, "spread": "0.36 eV (46%)"}, "vibrations": "estimated", "desorption": {"log10_prefactor_per_second_at_250_C": 19.1, "log10_rate_constant_per_second": {"r²SCAN+rVV10": [11.1, 12.6, "at once"], "rev-vdW-DF2": [12.2, "at once", "at once"], "optB88-vdW": [7.9, 10.1, 11.5], "HSE06-D3(BJ)": [10.9, 12.5, "at once"], "ωB97M-V": [10.0, 11.8, 12.9], "spread": [4.3, null, null]}}}, "other_reactions": [{"equation": "Hf(NMe₂)₄ → HfC₈H₂₄N₄(H)*, with what it took from the face in brackets", "doubts": ["Some of these results are doubtful; see the notes after them."], "r²SCAN+rVV10": {"reaction_energy_eV": 0.15}, "notes_on_the_results": {"doubts": ["At 250 °C its product mostly falls back.", "Its saddle wasn't followed down to the reactants and the products.", "Its product has a HfC₈H₂₅N₄ with no bond to the face or the layer. Whether that would stay wasn't calculated."]}}]}}, "precursor_on_a_layer_with_one_molecule_missing": {"oxidised Ru": {"cell": "1.57 nm², with 212 atoms in the slab and its layer, 1×1 k-points and a cutoff of 540 eV", "whole_molecule": {"held_by": "bonding of its Hf to an inhibitor's O", "shortest_distances_Å": {"its Hf to an inhibitor's O": 2.06}, "height_of_its_Hf_above_the_undisturbed_layer's_highest_heavy_atom_Å": -2.1, "bader_charge_of_the_bound_molecule_e": 0.97, "binding_energy_eV": {"r²SCAN+rVV10": -1.7, "rev-vdW-DF2": -1.12, "optB88-vdW": -1.72, "spread": "0.60 eV (35%)"}, "vibrations": "estimated", "desorption": {"log10_prefactor_per_second_at_250_C": 21.5, "log10_rate_constant_per_second": {"r²SCAN+rVV10": [2.1, 5.8, 8.3], "rev-vdW-DF2": [8.9, 11.3, 13.0], "optB88-vdW": [1.7, 5.5, 8.1], "spread": [7.2, 5.8, 4.9]}}}, "fastest_reaction_by_r²SCAN+rVV10_at_250_C": {"equation": "Hf(NMe₂)₄ → C₈H₂₃HfN₄* + H*, by C–H scission, and then H₂O leaves to the gas", "doubts": ["Its way in between the inhibitors wasn't followed all the way from the gas, and may have a higher point.", "Some of these results are doubtful; see the notes after them."], "sort": "scission of one of its C–H bonds", "lengths_at_its_top_Å": {"C–H, parting": 1.29, "H–O, forming": 1.35}, "reaction_energy_with_the_by_product_in_the_gas_eV": {"r²SCAN+rVV10": -1.17, "rev-vdW-DF2": -1.02, "optB88-vdW": -1.55, "spread": "0.53 eV (45%)"}, "vibrations": "estimated", "log10_prefactor_per_second_at_250_C": 12.7, "notes_on_the_results": {"doubts": ["Its saddle wasn't followed down to the reactants and the products.", "The search met a form of the layer that lies 0.54 eV below the one that it was given, and its energies count from that.", "Other bonds changed too, or an inhibitor was pushed up, and the energies include that."]}}, "other_reactions": [{"equation": "[C₄H₁₀O₃P]H* + Hf(NMe₂)₄ → [C₄H₁₀O₃P]Hf(NMe₂)₃* + HNMe₂, where the inhibitor's group is in square brackets", "doubts": ["Some of these results are doubtful; see the notes after them."], "r²SCAN+rVV10": {"reaction_energy_with_the_by_product_in_the_gas_eV": -1.97}, "notes_on_the_results": {"doubts": ["Its saddle wasn't followed down to the reactants and the products.", "The search met a form of the layer that lies 0.67 eV below the one that it was given, and its energies count from that."]}}], "notes_on_the_results": {"doubts": ["The search met a form of the layer that lies 0.54 eV below the one that it was given, and its energies count from that."]}}, "HfO₂": {"cell": "1.19 nm², with 153 atoms in the slab and its layer, 1×1 k-points and a cutoff of 540 eV", "not_searched": ["The clean face's reaction Hf(NMe₂)₄ → Hf(NMe₂)₃* + NMe₂* wasn't searched here."], "whole_molecule": {"held_by": "hydrogen bonding of its N to an inhibitor's H", "shortest_distances_Å": {"its N to an inhibitor's H": 1.78}, "height_of_its_Hf_above_the_undisturbed_layer's_highest_heavy_atom_Å": -0.7, "bader_charge_of_the_bound_molecule_e": 0.08, "binding_energy_eV": {"r²SCAN+rVV10": -1.02, "rev-vdW-DF2": -0.86, "optB88-vdW": -1.27, "HSE06-D3(BJ)": -1.09, "ωB97M-V": -1.07, "spread": "0.41 eV (40%)"}, "vibrations": "estimated", "desorption": {"log10_prefactor_per_second_at_250_C": 19.1, "log10_rate_constant_per_second": {"r²SCAN+rVV10": [6.9, 9.3, 10.8], "rev-vdW-DF2": [8.8, 10.8, 12.1], "optB88-vdW": [3.9, 6.9, 8.8], "HSE06-D3(BJ)": [6.1, 8.6, 10.3], "ωB97M-V": [6.3, 8.8, 10.4], "spread": [4.9, 3.9, 3.3]}}}, "fastest_reaction_by_r²SCAN+rVV10_at_250_C": {"equation": "O–H* + Hf(NMe₂)₄ → O–Hf(NMe₂)₃* + HNMe₂, where the product has changes beyond this equation (1 more N–H bond formed with the surface's H)", "doubts": ["Some of these results are doubtful; see the notes after them."], "sort": "exchange of its NMe₂ with the face's O–H", "lengths_at_its_top_Å": {"O–H, parting": 1.19, "H–N, forming": 1.33, "Hf–O, forming": 3.29}, "reaction_energy_with_the_by_product_in_the_gas_eV": {"rev-vdW-DF2": -2.26, "optB88-vdW": -2.66, "HSE06-D3(BJ)": -2.59, "ωB97M-V": -2.87}, "vibrations": "calculated and estimated", "log10_prefactor_per_second_at_250_C": 8.6, "notes_on_the_results": {"doubts": ["Other bonds changed too, or an inhibitor was pushed up, and the energies include that."]}}, "other_reactions": [{"equation": "Hf(NMe₂)₄ → its products* (H–N formed)", "doubts": ["Some of these results are doubtful; see the notes after them."], "r²SCAN+rVV10": {"reaction_energy_eV": -1.77}, "notes_on_the_results": {"doubts": ["No barrier was found.", "At 250 °C its product mostly falls back.", "That nothing hinders its way from the gas is the learned potential's finding alone.", "Other bonds changed too, or an inhibitor was pushed up, and the energies include that."]}}]}}, "comparison": {"about": "These are calculated steps on ideal slabs, and no forecast of whether or where a film grows, even where the methods agree. A rule that we built on such steps called 22 of 50 published cases of selective deposition rightly (44%), where always saying “no selectivity” gets 25. What follows comes from the same states as the rates above. The precursor's uptake is how often an empty site gains it for at least a second. Where the bound molecule stays that long, every collision is assumed to count, less any that a calculated saddle before that state turns back. Otherwise it's the collisions times the chance of its likeliest reaction that leaves its central atom there. It has a range where a product can fall back or carry that atom off, or where the whole molecule, if it ignored its neighbours, would fill most sites but leaves within a second, as the further step that uses that state up takes a second or no time. Where r²SCAN+rVV10 has a by-product leave within that second, its calculated exit is the further step, and gives no range. By our own criterion the inhibitor stays where a lone molecule takes the layer's form within 100 s at 100 Pa, and then can't return to the gas within a second. A form that loses an H to a metal, or an acidic one to a bare metallic nitride's N or a metal's adsorbed O (whose hop to the metal is assumed), stays instead unless it's over 0.2 eV uphill in free energy, with that H adsorbed or gone as H₂ at 0.1 Pa, and always where we lack the H's energy. The layer is then taken to be complete, unless heat removes one of its molecules, or takes one over the top of a scission on a metal (other than a β hydrogen's), within a second, which may only thin it, and the precursor then has no rate. Nor has it where a form that wouldn't last crosses such a top, or loses one of two fragments other than H, sooner than it returns to the gas. Otherwise, where no form stays the surface is taken to be clean, though a few molecules may still break there, and where only another form does, whose layer wasn't calculated, the precursor has no rate. A layer is full by our own cut-off on what a further molecule gains, and a missing molecule's site is as it was before the inhibitor came. Further bonds, cross-links and reactions of a molecule's leftover ligands are left out, and only a few sorts of loss were searched. A form that has given off a by-product is assumed not to return, though on a hydroxylated oxide it might, by taking a neighbouring OH's proton.", "the_inhibitor's_fate": {"oxidised Ru": {"note": "These leave out a possible way of decomposing, which wasn't searched.", "r²SCAN+rVV10": ["stays", "stays", "stays"], "rev-vdW-DF2": ["stays", "stays", "stays"], "optB88-vdW": ["stays", "stays", "stays"]}, "HfO₂": {"r²SCAN+rVV10": ["stays", "stays", "stays"], "rev-vdW-DF2": ["stays", "stays", "stays"], "optB88-vdW": ["stays", "stays", "stays"], "HSE06-D3(BJ)": ["stays", "stays", "stays"], "ωB97M-V": ["stays", "stays", "stays"]}}, "log10_of_the_precursor's_uptake_on_oxidised Ru_over_that_on_HfO₂": {"without the inhibitor": {"r²SCAN+rVV10": [0.0, 0.0, 0.0], "rev-vdW-DF2": [0.0, 0.0], "optB88-vdW": [0.0, 0.0, 0.0]}}, "at_250_C": {"the inhibitor": "By r²SCAN+rVV10, on oxidised Ru the inhibitor stays, and on HfO₂ it stays. On oxidised Ru H₂O removes a better-held molecule of the layer in very roughly 10^0 s (C₄H₁₀O₃P* + H₂O → BuPO₃H₂ + OH*, +0.9 eV), which may only thin it, as it's crowded. What that leaves can differ from the calculated gap. On oxidised Ru the layer may decompose far sooner than calculated, by a scission that wasn't searched. On HfO₂ one more molecule would still lower the free energy, by up to 0.8 eV, so a real layer may be denser, and may block better. The film's own surface is like HfO₂, so in this model further doses of the inhibitor would fare on the film as they do there.", "without the inhibitor": "By r²SCAN+rVV10, on oxidised Ru the precursor binds by 3.8 eV and stays, and is assumed to be taken up at every collision, which is an upper limit, as any barrier on its way in is left out. On oxidised Ru the face has to rearrange to reach its bound state. On HfO₂ the precursor is taken up by reacting (O–H* + Hf(NMe₂)₄ → O–Hf(NMe₂)₃* + HNMe₂), at about 10^4 s⁻¹. Its calculated uptake is within tenfold on the two by all 3 methods. It's over 1 s⁻¹ on both by all 3 methods."}}}